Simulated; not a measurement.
{"formula": "TlHgCl3", "space_group": "Pnma", "property": "relaxed structure and ground state", "method": {"name": "PBEsol", "program": "dft", "in_general": "The crystal is relaxed with density functional theory in a plane-wave PAW code, using PBEsol, a GGA functional, with spin. DFT starts from a learned potential's guess (PET-MAD or PET-OMat) where that lies near the starting structure, and from the starting structure too where the guess goes far. A few collinear magnetic orders are tried wherever a moment survives, and the relaxation keeps the starting symmetry unless such an order lowers it. All this is at 0 K, for perfectly ordered crystals, without zero-point energy, spin–orbit coupling, a Hubbard U or long-range dispersion forces.", "caveats": ["Spin–orbit coupling, which is left out, may narrow this gap. In our tests on 202 insulators with thallium, pooled over methods from PBE and r²SCAN to hybrids and G₀W₀, it took 0.15 eV off the gap in the median, and up to 1.0."]}, "values": {"volume_Å3_per_atom": 27.21, "density_g_per_cm3": 6.24, "formation_energy_eV_per_atom": -0.816, "band_gap_eV": 2.53, "least_direct_gap_eV": 2.53, "magnetic_order": "none"}, "structure": {"cell": {"a": 9.125, "b": 4.294, "c": 13.888}, "sites": [["Tl", "4c", 0.0459, 0.25, 0.1659], ["Hg", "4c", 0.3282, 0.25, 0.9531], ["Cl", "4c", 0.226, 0.25, 0.7945], ["Cl", "4c", 0.3451, 0.25, 0.5166], ["Cl", "4c", 0.4593, 0.25, 0.1041]], "relaxed_in": "PBEsol", "starting_structure": "a calculated one from the Materials Project", "before_relaxation": {"space_group": "Pnma", "cell": {"a": 9.248, "b": 4.37, "c": 14.073}, "sites": [["Tl", "4c", 0.048, 0.25, 0.1662], ["Hg", "4c", 0.3273, 0.25, 0.9534], ["Cl", "4c", 0.2277, 0.25, 0.7953], ["Cl", "4c", 0.3445, 0.25, 0.5162], ["Cl", "4c", 0.4571, 0.25, 0.1034]]}}, "notes_on_the_results": {"notes": ["Relaxed TlHgCl₃: space group Pnma, 20 atoms in the primitive cell, 27.21 Å³ per atom, 6.24 g/cm³", "Neighbours: Tl has 8 Cl at 3.13 to 3.48 Å [1 more Cl at 3.87 Å]. Hg has 6 Cl (2 at 2.39 to 2.41 and 4 at 2.81 to 3.00 Å, the nearest two 173° apart). Cl1 has 1 Hg at 2.39 Å and 4 Tl (2 at 3.33 and 2 at 3.48 Å). Cl2 has 2 Hg at 2.81 Å (100° apart) and 3 Tl (1 at 3.13 and 2 at 3.15 Å). Cl3 has 3 Hg (1 at 2.41 and 2 at 3.00 Å) and 1 Tl at 3.29 Å. The shortest Tl–Hg distance is 3.92 Å.", "Formation energy: −0.816 eV per atom, from hcp Tl (space group P6_3/mmc), solid Hg (space group R-3m) and Cl₂ molecules.", "Magnetism: no moments survive from a start with parallel spins.", "Band gap (PBEsol): 2.53 eV, direct, at a point near k = (0, 0, 0.45). Spin–orbit coupling, which is left out, may narrow this gap. In our tests on 202 insulators with thallium, pooled over methods from PBE and r²SCAN to hybrids and G₀W₀, it took 0.15 eV off the gap in the median, and up to 1.0. Here k is in the reciprocal axes of the conventional cell."]}, "run_times": {"this_calculation": ["PBEsol single point (20 atoms, 16 k-points, spin-polarised): 12 s on 4 vCPUs (AMD EPYC).", "PBEsol relaxation (20 atoms, 16 k-points, 9 steps): 20 s on 4 vCPUs (AMD EPYC).", "PBEsol relaxation (20 atoms, 72 k-points, 2 steps): 13 s on 16 vCPUs (AMD EPYC).", "PBEsol single point with band energies, 2 runs (20 atoms, 16 k-points): 10 s (bands at 39 k-points) and 11 s (bands at 60 k-points) on 16 vCPUs (AMD EPYC).", "PBEsol single point with band energies, 2 runs (20 atoms, 16 k-points): 9 s (bands at 17 k-points) and 10 s (bands at 15 k-points) on 4 vCPUs (AMD EPYC).", "Together these used 12 vCPU-minutes."]}}